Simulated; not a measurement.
{"formula": "Nb2AlC", "space_group": "P6_3/mmc", "property": "relaxed structure and ground state", "method": {"name": "MS2", "program": "VASP 6.6.1", "in_general": "The crystal is relaxed with density functional theory in VASP, a plane-wave PAW code, using MS2, a meta-GGA functional, with spin. DFT starts from a learned potential's guess (PET-MAD or PET-OMat) where that lies near the starting structure, and from the starting structure too where the guess goes far. A few collinear magnetic orders are tried wherever a moment survives, and the relaxation keeps the starting symmetry unless such an order lowers it. All this is at 0 K, for perfectly ordered crystals, without zero-point energy, spin–orbit coupling, a Hubbard U or long-range dispersion forces. VASP gives the energies, forces and stresses, and our own optimiser moves the atoms and the cell, with the stress corrected for the finite cutoff. In our tests, runs on one structure settled in states up to 0.17 eV per atom apart, and volumes were up to 8% too small."}, "structure": {"cell": {"a": 3.101, "c": 13.877}, "sites": [["Nb", "4f", "1/3", "2/3", 0.5894], ["Al", "2c", "1/3", "2/3", 0.25], ["C", "2a", 0, 0, 0]], "relaxed_in": "MS2", "starting_structure": "a calculated one from the Materials Project", "before_relaxation": {"space_group": "P6_3/mmc", "cell": {"a": 3.123, "c": 13.938}, "sites": [["Nb", "4f", "1/3", "2/3", 0.5897], ["Al", "2c", "1/3", "2/3", 0.25], ["C", "2a", 0, 0, 0]]}}, "values": {"volume_Å3_per_atom": 14.45, "density_g_per_cm3": 6.46, "formation_energy_eV_per_atom": -0.553, "band_gap_eV": 0.0, "magnetic_order": "none"}, "notes_on_the_results": {"notes": ["Relaxed Nb₂AlC: space group P6_3/mmc, 8 atoms in the primitive cell, 14.45 Å³ per atom, 6.46 g/cm³", "Neighbours: Nb has 3 C at 2.18 Å, 3 Al at 2.86 Å and 9 Nb (3 at 3.06 and 6 at 3.10 Å). Al has 6 Nb at 2.86 Å and 6 Al at 3.10 Å [anticuboctahedron]. C has 6 Nb at 2.18 Å [CNb₆ octahedron].", "Formation energy: −0.553 eV per atom, from bcc Nb (space group Im-3m), fcc Al (space group Fm-3m) and graphite (space group P6_3/mmc).", "Magnetism: no moments. No lower state came from starting with parallel spins.", "Band gap (MS2): none, so it is a metal. The density of states at the Fermi level, averaged over about 0.1 eV, is 0.41 per eV per atom."]}, "run_times": {"this_calculation": ["VASP, MS2 single point, 4 runs (8 atoms): from 62 s (300 k-points, light settings) to 2.2 min (507 k-points) on 4 vCPUs (AMD EPYC), summing to 6.9 min.", "The learned potential PET-OMat, finite-difference Hessian to precondition DFT's relaxation, 2 runs (8 atoms): 10 to 12 s each on 4 vCPUs (AMD EPYC).", "VASP, MS2 relaxation (8 atoms, 300 k-points, 4 steps): 6.5 min on 4 vCPUs (AMD EPYC).", "VASP, MS2 relaxation (8 atoms, 507 k-points, 4 steps): 3.8 min on 16 vCPUs (AMD EPYC).", "VASP, MS2 single point with band energies (8 atoms, 507 k-points, bands at 114 k-points): 11 min on 4 vCPUs (AMD EPYC).", "Together these used 2.6 vCPU-hours."]}}